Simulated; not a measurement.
{"formula": "ScNi12Sn3", "space_group": "P4/mmm", "property": "relaxed structure and formation energy", "method": {"name": "r²SCAN", "program": "dft", "known_error": "On magnetic metals in our tests, it missed measured formation enthalpies by 0.08 eV per atom and volumes by 2% on average. Its competing phases and elements may have used any of our builds. Put on one zero, their energies agreed within 0.13 meV per atom in nine of ten, but about one magnetic run in fifty ended in another state."}, "notes": ["A learned potential took the relaxation's first steps, and DFT finished it. No distortion of lower symmetry was looked for, except any that an order of spins or orbitals brings, so the crystal may be unstable against one.", "The values with spin–orbit coupling rest on a further run, with no atom moved and the spins started along c. All the others leave it out.", "The hull is built from a list of measured and predicted phases of these elements, in the same method. Most of those were relaxed by a learned potential and then loosely by DFT, which in a few left the potential's cell as it was.", "In our tests the cohesive energies of 22 transition metals missed by 0.4 eV per atom on average, and a compound carries its elements' errors in proportion.", "The states at the Fermi level are averaged over about 0.1 eV.", "A label such as Ni1 counts that element's sites, in the structure's order.", "The formation energy is relative to hcp Sc (ferromagnetic in r²SCAN, unlike the real metal; the moments lower that metal by about 40 meV per Sc atom), ferromagnetic fcc Ni and grey Sn.", "Our list of phases has no other structure of this formula, so none was compared.", "r²SCAN puts grey tin, the reference for Sn, about 0.1 eV per atom too far below white tin, the metal (against the real difference in Mehl et al., arXiv:2010.07168). So a metal's formation energy can be about 0.1 eV too high for each Sn atom, as our fit to measured intermetallics also finds, with a wide scatter. That changes its energy above the hull only where elemental Sn is a competing phase."], "caution": "Some of these results are doubtful; see the notes after them.", "structure": {"cell": {"a": 3.694, "c": 14.669}, "sites": [["Sc", "1a", 0, 0, 0], ["Ni", "1c", 0.5, 0.5, 0], ["Ni", "1d", 0.5, 0.5, 0.5], ["Ni", "2h", 0.5, 0.5, 0.2506], ["Ni", "4i", 0, 0.5, 0.1245], ["Ni", "4i", 0, 0.5, 0.3744], ["Sn", "1b", 0, 0, 0.5], ["Sn", "2g", 0, 0, 0.249]], "relaxed_in": "r²SCAN", "before_relaxation": {"source": "a calculated one, made by putting other elements into a structure from the Materials Project or the Crystallography Open Database and relaxing it with the learned potential PET-OMat", "space_group": "P4/mmm", "cell": {"a": 3.731, "c": 14.778}, "sites": [["Sc", "1a", 0, 0, 0], ["Ni", "1c", 0.5, 0.5, 0], ["Ni", "1d", 0.5, 0.5, 0.5], ["Ni", "2h", 0.5, 0.5, 0.2504], ["Ni", "4i", 0, 0.5, 0.1247], ["Ni", "4i", 0, 0.5, 0.3746], ["Sn", "1b", 0, 0, 0.5], ["Sn", "2g", 0, 0, 0.2485]]}}, "values": {"formation_energy_eV_per_atom": -0.187, "energy_above_hull_meV_per_atom": 23, "cohesive_energy_eV_per_atom": 4.54, "band_gap_eV": 0.0, "states_at_fermi_level_per_eV_per_atom": 0.58, "unenhanced_sommerfeld_coefficient_mJ_per_K2_per_mol_of_atoms": 1.37, "density_g_per_cm3": 9.17, "volume_Å3_per_atom": 12.51, "magnetic_order": "ferromagnetic", "kind_of_order_is_decided_in_this_method": false, "net_moment_μB_per_formula_unit": 0.98, "formation_energy_with_spin_orbit_eV_per_atom": -0.186, "band_gap_with_spin_orbit_eV": 0.0, "states_at_fermi_level_with_spin_orbit_per_eV_per_atom": 0.58, "dimensions_of_bonding": 3, "is_polar": false, "nearest_neighbours_Å": {"Ni–Ni": 2.59, "Ni–Sn": 2.6, "Sc–Ni": 2.6}, "neighbours": {"Sc": "12 Ni (8 at 2.60 and 4 at 2.61 Å) [cuboctahedron]", "Ni1": "8 Ni at 2.60 Å and 4 Sc at 2.61 Å [cuboctahedron]", "Ni2, Ni3 and Ni5": "8 Ni at 2.59 to 2.61 Å and 4 Sn at 2.61 Å [cuboctahedron]", "Ni4": "2 Sc at 2.60 Å, 8 Ni (2 at 2.60 and 6 at 2.61 Å) and 2 Sn at 2.60 Å [cuboctahedron]", "Sn1 and Sn2": "12 Ni at 2.60 to 2.61 Å [cuboctahedron]"}, "shortest_distances_of_other_pairs_Å": {"Sc–Sn": 3.65, "Sn–Sn": 3.68, "Sc–Sc": 3.69}, "lowest_mixture_of_other_formulas": [{"formula": "ScNi4Sn", "space_group": "F-43m", "share_of_atoms": 0.375, "formation_energy_eV_per_atom": -0.379, "structure_is_from": "the Materials Project"}, {"formula": "Ni3Sn2", "space_group": "Pnma", "share_of_atoms": 0.312, "formation_energy_eV_per_atom": -0.215, "structure_is_from": "the Materials Project"}, {"formula": "Ni", "share_of_atoms": 0.312}], "energy_above_that_mixture_meV_per_atom": 23}, "notes_on_the_results": {"notes": ["The magnetic order is undecided, since the lowest states are too close to rank with confidence. DFT often gives a metal weak moments that the real one lacks, so this one's may not be real."]}, "run_times": {"relaxation_and_ground_state": ["The learned potential PET-OMat, first guess at the structure, which DFT may not use (16 atoms): 11 s on 4 vCPUs (AMD EPYC).", "r²SCAN single point, 7 runs (16 atoms): from 28 s (196 k-points, light settings) to 1.7 min (196 k-points, spin-polarised, light settings) on 4 vCPUs (Intel Xeon), summing to 6.5 min.", "r²SCAN single point, 8 runs (spin-polarised): from 9 s (16 atoms, 196 k-points, light settings) to 2.0 min (16 atoms, 1,014 k-points) on 16 vCPUs, summing to 5.0 min.", "r²SCAN relaxation (16 atoms, 196 k-points, spin-polarised, 5 steps): 26 s on 16 vCPUs (Intel Xeon).", "r²SCAN single point, 4 runs (32 atoms, 100 k-points, spin-polarised, light settings): 4.4 to 7.1 min each on 16 vCPUs (Intel Xeon), summing to 22 min.", "r²SCAN single point with band energies (16 atoms, 1,296 k-points, bands at 123 k-points, spin-polarised): 1.9 min on 16 vCPUs (Intel Xeon).", "r²SCAN single point with density of states (16 atoms, 98 k-points, 784-point k-mesh for the density of states, spin-polarised): 18 s on 16 vCPUs (AMD EPYC).", "r²SCAN+SOC single point with density of states (16 atoms, 98 k-points, 784-point k-mesh for the density of states): 1.7 min on 16 vCPUs (Intel Xeon).", "Together these used 8.9 vCPU-hours."]}}